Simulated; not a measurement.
{"formula": "La2NiO4", "space_group": "Cmce", "property": "infrared spectrum", "method": {"name": "PBEsol+U (U = 6.2 eV on Ni), from the harmonic vibrations at Γ and the Born charges", "program": "dft", "known_error": "In our tests of r²SCAN on 200 measured infrared and Raman lines of 41 crystals, half of the frequencies were within 1.6% and nine in ten within 7%, soft ones worst, but no intensity was compared with a measurement; none of those tests was in PBEsol+U."}, "notes": ["By symmetry, the optical modes are 5Ag + 4B1g + 3B2g + 6B3g, seen in Raman spectra alone; 7B1u + 6B2u + 4B3u, seen in infrared spectra alone; and 4Au, seen in neither.", "The lines are at their harmonic, transverse frequencies. Stability away from Γ wasn't calculated. Only some are described one by one, mostly the strongest. Intensities are areas, averaged over directions and for a mole of the formula as it's written. A relative one has the largest as 100, and is null where symmetry forbids the line. Brackets give the direction of the field that is absorbed. Only the main shares of the kinetic energy are given. A line with no motion named may still stretch bonds.", "The remaining notes are on the crystal's structure and ground state.", "In our tests on oxides of divalent Mn or Ni, the gap in r²SCAN with a U was mostly too narrow, by up to 1.8 eV.", "r²SCAN+U can choose the wrong magnetic order, or give one to a crystal that really has none."], "structure": {"cell": {"a": 5.475, "b": 12.445, "c": 5.609}, "sites": [["La", "8f", 0, 0.1366, 0.4873], ["Ni", "4a", 0, 0, 0], ["O", "8e", 0.25, 0.4866, 0.25], ["O", "8f", 0, 0.1778, 0.0526]], "relaxed_in": "r²SCAN+U (U = 2.4 eV on Ni)", "starting_structure": "a measured one from the Crystallography Open Database"}, "values": {"infrared_active_lines": 17, "strongest_line_cm-1": 241, "its_intensity_km_per_mol": 2005, "total_intensity_km_per_mol": 5854, "highest_polar_longitudinal_frequency_cm-1": 671, "lines": [{"frequency_cm-1": 56, "symmetry": "B1g", "relative_intensity": null, "raman_active": true, "kinetic_energy": "La 83%, O 17%"}, {"frequency_cm-1": 90, "symmetry": "B3u (∥ a)", "relative_intensity": 36, "raman_active": false, "kinetic_energy": "O 73%, La 19%"}, {"frequency_cm-1": 178, "symmetry": "B1u (∥ c)", "relative_intensity": 13, "raman_active": false, "kinetic_energy": "Ni 60%, La 26%"}, {"frequency_cm-1": 241, "symmetry": "B2u (∥ b)", "relative_intensity": 100, "raman_active": false, "kinetic_energy": "O 77%"}, {"frequency_cm-1": 259, "symmetry": "B1u (∥ c)", "relative_intensity": 23, "raman_active": false, "kinetic_energy": "O 88%"}, {"frequency_cm-1": 314, "symmetry": "B3u (∥ a)", "relative_intensity": 31, "raman_active": false, "kinetic_energy": "O 83%, Ni 16%"}, {"frequency_cm-1": 345, "symmetry": "B1u (∥ c)", "relative_intensity": 27, "raman_active": false, "kinetic_energy": "O 84%"}, {"frequency_cm-1": 620, "symmetry": "B3u (∥ a)", "relative_intensity": 13, "raman_active": false, "kinetic_energy": "O 84%, Ni 16%", "motion": "stretches Ni–O"}, {"frequency_cm-1": 635, "symmetry": "B1u (∥ c)", "relative_intensity": 13, "raman_active": false, "kinetic_energy": "O 86%", "motion": "stretches Ni–O"}, {"frequency_cm-1": 687, "symmetry": "B3g", "relative_intensity": null, "raman_active": true, "kinetic_energy": "O 100%", "motion": "stretches Ni–O"}], "all_absorbing_lines_cm-1": [90, 114, 139, 155, 162, 178, 207, 241, 259, 305, 314, 345, 358, 396, 494, 620, 635], "their_relative_intensities": [36, 0, 0, 12, 2, 13, 0, 100, 23, 4, 31, 27, 3, 6, 10, 13, 13]}, "ground_state": {"method": "r²SCAN+U", "program": "dft", "energy_above_hull_meV_per_atom": 10, "magnetic_order": "antiferromagnetic"}, "notes_on_the_results": {"notes": ["Perturbation theory here doesn't take r²SCAN+U with spin, so the crystal was relaxed again in PBEsol+U, with a U of 6.2 eV on Ni. These results are for that crystal, and the structure that is given is the one from which it began. The new cell is 1.7% smaller, and its gap on the k-mesh is 2.56 eV.", "The Born charges, as means over directions and each element's atoms, are 4.21 for La, 1.82 for Ni and −2.56 for O."]}, "run_times": {"this_property": ["PBEsol+U single point (14 atoms, 50 k-points, spin-polarised): 13 s on 4 vCPUs (AMD EPYC).", "PBEsol+U single point (14 atoms, 200 k-points, spin-polarised): 20 s on 16 vCPUs (Intel Xeon).", "PBEsol+U relaxation (14 atoms, 50 k-points, spin-polarised, 7 steps): 39 s on 16 vCPUs (Intel Xeon).", "PBEsol+U single point with band energies, 2 runs (14 atoms, 200 k-points, spin-polarised): 15 s (bands at 10 k-points) and 81 s (bands at 87 k-points) on 16 vCPUs.", "PBEsol+U DFPT Γ-point phonons, permittivity and Born charges with their ground state (14 atoms, 48 k-points, 192-point k-mesh for the field's response in a reduced basis, spin-polarised): 6.9 min on 16 vCPUs (Intel Xeon).", "Together these used 2.5 vCPU-hours."]}}